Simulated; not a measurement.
{"fragment": "SiH3SiH2", "formula": "Si2H5", "covered_by": "acac*, 4 in the cell, or 2.5 a nm²", "abbreviations": {"acac": "acetylacetonate, C5H7O2"}, "face": "Ru(0001)", "about": "Part of a network of reactions for the thermal atomic layer deposition of Ru on itself. The slab was cut from the crystal at rev-vdW-DF2's lattice (a = 2.711, c = 4.276 Å), and is 6.4 Å thick, with its lowest 50% of atoms held. In rev-vdW-DF2's tests of this slab with Cl, CO and an adatom, a finer k-mesh than the energies' moved an energy of adsorption by up to 0.01 eV (0.5%), a wider cell (where the site was the same) by 0.01 eV (0.6%), and more held layers by 0.07 eV (3.3%), where the percentages are of those energies' mean size.", "method": "Plane-wave PAW DFT in our DFT code. rev-vdW-DF2 made the structures and vibrations, from starts that learned potentials proposed, and r²SCAN+rVV10, optB88-vdW and RPBE are single points on those structures. optB88-vdW is close kin to rev-vdW-DF2, so their agreement shows little. RPBE has no dispersion, so it binds large fragments too weakly, to the slab and to each other. A star marks what is adsorbed. Energies are electronic, with no zero-point energy unless they say so. PET-MAD ran with D3 dispersion. The slab is Ru100, with its lowest 50 atoms held, in a cell of 1.59 nm² by 25 Å, with a dipole correction. Its k-mesh is 2×2 shifted for structures and 3×3 shifted for energies, which are extrapolated from a Gaussian smearing of 0.2 eV. Each energy had a search for lower electronic states. rev-vdW-DF2's also tested for a magnet, and the other methods have spin only where it found one. In a bond or a structure the slab's atoms are marked (s) and the layer's (l), and z is from the slab's highest atom under the layer alone. Atoms count as bonded within 1.22 times the sum of their covalent radii plus 0.1 Å, and hollows of different stacking aren't told apart. Wavenumbers are with the slab held still, so by the reduced mass the stretch of a bond to one of its atoms is too low, by up to about half where that atom is much the lighter. The layer is held still too, so the stretch of a heavy atom's bond to one of its light atoms can be several times too low. The layer's copies are spectators, and whatever the equation names is added to them. Every structure has that same count, which stay whole on the slab but are arranged anew, and its energy is taken against the layer alone, as its own search arranged it, which needn't be the lowest way. What is added can squeeze the spectators into the rest of a small cell, which can cost more than on a wide face at this coverage. Only a metal atom that is added, bare or in a complex, may bond to spectators, and not if one of its ligands is their like. Any other bond to one counts as another species, and so as another step. Whether such a layer would form, or last at a process's temperature, isn't tested here.", "the_layer_alone_in_rev-vdW-DF2": {"copies_by_their_bonds": {"C to 1 Ru (×2); O to 1 Ru (×2)": 2, "C to 1 Ru (×3); O to 1 Ru; O to 2 Ru": 1, "C to 1 Ru; H to 1 Ru (×2); O to 1 Ru (×2)": 1}}, "known_errors": ["Against 9 binding energies of H, O and small molecules on Ru, Rh and Ir, derived from measurements, the mean absolute error was 0.33 eV (29% of the mean size) in rev-vdW-DF2, 0.49 (43%) in r²SCAN+rVV10, 0.33 (29%) in optB88-vdW and 0.29 (25%) in RPBE. In rev-vdW-DF2, all of them were too strong. RPBE's error is mostly that of NH₃ and two alkanes, which it binds too weakly or not at all. In rev-vdW-DF2, 7 differences between them of over 0.2 eV (0.61 on average) were 25% off, and 100% had the right sign. So rev-vdW-DF2 missed our pass mark (0.2 eV and 25%, with differences under 50% off and 85% right in sign). Trends between faces are barely tested. No measured case had a halogen, a precursor or a large ligand, or was on Mo or a compound.", "That check is of clean faces. Among spectators only two values were checked, water's binding among O on Ru and CO's barrier to burning among O on Rh (with 0.44 of a layer, against the measured 0.5), and the mean absolute error was 0.18 eV (20% of the mean size) in rev-vdW-DF2, 0.33 (37%) in r²SCAN+rVV10, 0.18 (21%) in optB88-vdW and 0.27 (30%) in RPBE. These are too few for a pass.", "A lower arrangement may exist. A fragment that is no step's reactant has seldom had such a start.", "Of 161 random states and tops on covered faces, a search twice as long from another seed found one lower by over 0.1 eV for 29 (18%), by 1.12 eV at most, and only a higher one for 25. It found one for 1 of the 2 that had none.", "In 14 random cases with no spin in the narrower cells, VASP's r²SCAN+rVV10 gave the saddles' heights over their two ends within 0.008 eV of this program's on average (1.0% of their mean size), and 0.04 eV at worst."], "search": "The learned potential PET-MAD relaxed 73 starts, and then 48 changes to the lowest. Some were set aside, as it bonded to a spectator (9 starts); it broke up (6 starts); a spectator broke up (4 starts); a spectator rose out of contact with the slab (1 start). Another learned potential relaxed the lowest again. DFT relaxed 3 of the proposed structures.", "reaction": "2 SiH4(g) → SiH3SiH2* + 1.5 H2(g)", "its_energy_eV": {"covered": {"rev-vdW-DF2": -3.51, "r²SCAN+rVV10": -4.04, "optB88-vdW": -3.37, "RPBE": -2.54, "range": "1.50 eV, 45% of their mean size (0.67 eV without RPBE)", "signs": "agree"}, "clean": {"rev-vdW-DF2": -4.57, "r²SCAN+rVV10": -5.2, "optB88-vdW": -4.14, "RPBE": -3.38}}, "rise_from_the_clean_face_eV": {"rev-vdW-DF2": 1.06, "r²SCAN+rVV10": 1.17, "optB88-vdW": 0.77, "RPBE": 0.84, "range": "0.40 eV, 42% of their mean size (0.40 eV without RPBE)", "signs": "agree"}, "in_rev-vdW-DF2": {"bonded": "Si to 3 Ru (×2); H to 1 Ru (×3)", "bonded_on_the_clean_face": "Si to 3 Ru (×2); H to 1 Ru (×3)", "bonds_to_the_slab_Å": {"Si1–Ru(s)": [2.35, 2.36, 2.38], "H2–Ru(s)": [1.7], "Si4–Ru(s)": [2.33, 2.37, 2.38], "H5–Ru(s)": [1.68], "H6–Ru(s)": [1.69]}, "own_bonds_Å": {"Si1–H2": 1.79, "Si1–H3": 1.51, "Si1–Si4": 2.83, "Si4–H5": 1.85, "Si4–H6": 1.76, "Si4–H7": 1.5}, "bader_charge_e": 0.47, "bader_charges_e": {"Si1": 1.25, "H2": -0.33, "H3": -0.64, "Si4": 1.52, "H5": -0.3, "H6": -0.39, "H7": -0.64}, "work_function_eV": {"the_layer_alone": 3.63, "with_it": 3.4}, "wavenumbers_cm-1": "197 214 223 274 348 366 373 397 424 516 533 587 598 725 869 976 1712 1752 1756 2050 2077", "to_the_nearest_spectators_Å": ["H6–H(l) 1.99", "H5–H(l) 2.32", "Si1–H(l) 2.76"], "structure_Å": "Si1 0.00 0.00 1.65; H2 -0.11 1.79 1.57; H3 -0.03 0.04 3.15; Si4 -1.44 -2.44 1.65; H5 0.11 -3.46 1.60; H6 -2.91 -3.39 1.58; H7 -1.44 -2.48 3.15; Ru(s) 1.30 -0.86 -0.13; Ru(s) -0.10 1.55 -0.11; Ru(s) -1.46 -0.83 -0.04; Ru(s) -2.82 -3.24 -0.10; Ru(s) -0.02 -3.26 -0.06; H(l) -4.42 -3.19 2.86; H(l) 1.50 -4.42 3.18; H(l) -2.44 0.78 2.68"}, "notes": ["Some of the clean face's values are from a cell of another width."], "doubts": ["Some of these results are doubtful; see the notes after them."], "notes_on_the_results": {"doubts": ["In rev-vdW-DF2 1 of 2 starts of SiH3SiH2* on the clean face didn't stay as they were. The lowest of those became SiH2SiH2* + H*, 0.40 eV below the given state, which may be short-lived."]}, "run_times": ["a search for a fragment's layers with the learned potential PET-MAD (226 atoms): 8,138 s on 16 vCPUs (AMD EPYC).", "anneals by molecular dynamics, and relaxations with a learned potential, and not DFT (156 atoms): 108 s on one shared H100.", "relaxations with a learned potential, and not DFT, 2 runs (156 to 163 atoms): 3 s each on one shared H100.", "rev-vdW-DF2 relaxation of a slab in our DFT code, 7 runs (156 to 163 atoms): 301 to 2,406 s each on 16 vCPUs (AMD EPYC, Intel Xeon).", "a run of our DFT code that needed more memory (156 atoms): 382 s on 16 vCPUs (AMD EPYC).", "rev-vdW-DF2 single point on a slab in our DFT code, with a search for lower electronic states (156 atoms): 546 s on 32 vCPUs (AMD EPYC).", "a search for a fragment's poses with the learned potential PET-MAD (107 atoms): 251 s on 16 vCPUs (AMD EPYC).", "a search for a fragment's poses among spectators with the learned potential PET-MAD (163 atoms): 1,006 s on 16 vCPUs (Intel Xeon).", "rev-vdW-DF2 single point on a slab in our DFT code, with a search for lower electronic states, 3 runs (156 to 163 atoms): 96 to 1,242 s each on 16 vCPUs (AMD EPYC).", "r²SCAN+rVV10 single point on a slab in our DFT code, with a search for lower electronic states, 2 runs (156 to 163 atoms): 575 to 653 s each on 16 vCPUs (AMD EPYC, Intel Xeon).", "optB88-vdW single point on a slab in our DFT code, with a search for lower electronic states, 2 runs (156 to 163 atoms): 174 to 440 s each on 16 vCPUs (AMD EPYC, Intel Xeon).", "RPBE single point on a slab in our DFT code, with a search for lower electronic states, 2 runs (156 to 163 atoms): 143 s each on 16 vCPUs (AMD EPYC, Intel Xeon).", "rev-vdW-DF2 force constants of an adsorbate by finite differences in our DFT code, 2 runs (163 atoms): 772 to 779 s each on 16 vCPUs (AMD EPYC)."]}